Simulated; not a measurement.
{"formula": "BaSn(AsO4)2", "space_group": "C2/m", "property": "surface energy and band edges", "of": {"face": "(1 1 -2)", "termination": "O, with O at 0.39 Å and O at 0.97 Å beneath it as cut"}, "method": {"name": "r²SCAN on a slab, with HSE06 for the band edges that are marked so", "program": "dft", "known_error": "In our tests on ten faces, ionisation energies were on average 0.4 eV off in HSE06 and 0.8 in r²SCAN, and up to 1.1 and 1.7 too low (MgO), and seven faces' affinities 0.3 and 0.4 eV off on average, and up to 0.9 and 1.2; the surface energy is untested."}, "notes": ["The band edges are the crystal's own, and leave out the face's states in the gap.", "The cut parts a slightly buckled plane of atoms, and a face that ends in the whole plane can have very different values.", "The cut breaks 10.1 Ba–O (2.76 to 3.25 Å) and 3.4 Sn–O (2.07 Å) bonds per nm², for the two new faces together.", "The slab is bare and stoichiometric. A learned potential (PET-OMat) chose its cut and starting positions, from which r²SCAN relaxed it, with its middle held. A reconstruction may have been missed.", "The values leave out spin–orbit coupling.", "The remaining notes are on the crystal's structure and ground state.", "The gap in r²SCAN is typically 20 to 30% too narrow, by our tests."], "values": {"surface_energy_J_per_m2": 0.68, "ionisation_energy_eV": 8.08, "electron_affinity_eV": 4.41, "ionisation_energy_hse06_eV": 8.96, "electron_affinity_hse06_eV": 4.12, "gap_at_face_eV": 3.11, "filled_surface_states_above_valence_top_eV": 0.56, "tensile_surface_stress_averaged_over_directions_N_per_m": 1.1, "outer_atoms_move_out_from_slab_middle_A": {"O": -0.2}}, "structure": {"cell": {"a": 8.316, "b": 5.51, "c": 7.994, "beta": 94.67}, "sites": [["Ba", "2a", 0, 0, 0], ["Sn", "2c", 0, 0, 0.5], ["As", "4i", 0.3735, 0, 0.7067], ["O", "4i", 0.2425, 0, 0.5352], ["O", "4i", 0.3092, 0, 0.8977], ["O", "8j", 0.0078, 0.249, 0.3077]], "relaxed_in": "r²SCAN", "starting_structure": "a calculated one, made by putting other elements into a structure from the Materials Project or the Crystallography Open Database and relaxing it with the learned potential PET-OMat", "slab": {"atoms": 72, "thickness_A": 18.5, "surface_cell": {"a": 4.99, "b": 12.0, "gamma": 97.9}}}, "ground_state": {"method": "r²SCAN", "program": "dft", "energy_above_hull_meV_per_atom": 0, "magnetic_order": "none"}, "run_times": {"this_property": ["The learned potential PET-OMat, first guess at the structure, which DFT may not use (12 atoms): 10 s on 4 vCPUs (AMD EPYC).", "The learned potential PET-OMat, screening and relaxations of candidate slabs, 3 runs (at most 128 atoms): from 90 s (1 face) to 9.4 min (14 faces) on 16 vCPUs (Intel Xeon), summing to 12 min.", "r²SCAN relaxation in a fixed cell, 6 runs (cell with vacuum): from 20 s (36 atoms, 9 k-points, 7 steps) to 36 s (72 atoms, 6 k-points, 6 steps) on 16 vCPUs (AMD EPYC), summing to 3.0 min.", "r²SCAN single point, 6 runs (cell with vacuum): from 14 s (36 atoms, 12 k-points) to 41 s (72 atoms, 10 k-points) on 16 vCPUs (AMD EPYC), summing to 2.6 min.", "r²SCAN single point, 6 runs: from 12 s (12 atoms, 72 k-points) to 37 s (48 atoms, 6 k-points, cell with vacuum) on 4 vCPUs (AMD EPYC), summing to 2.6 min.", "r²SCAN single point with band energies, 3 runs (bands at 22 k-points, cell with vacuum): from 48 s (60 atoms, 12 k-points) to 76 s (72 atoms, 10 k-points) on 16 vCPUs (AMD EPYC), summing to 3.1 min.", "r²SCAN single point with band energies, 2 runs (12 atoms, bands at 1 k-point): 8 s (30 k-points) and 10 s (48 k-points) on 4 vCPUs (AMD EPYC).", "HSE06 single point with band energies (12 atoms, 30 k-points, bands at 1 k-point): 6 s on 16 vCPUs (AMD EPYC).", "HSE06 single point, 3 runs (cell with vacuum): from 46 s (36 atoms, 6 k-points) to 88 s (48 atoms, 6 k-points) on 16 vCPUs (AMD EPYC), summing to 3.2 min.", "Together these used 6.7 vCPU-hours.", "These runs were for 3 cuts of its faces together."]}}